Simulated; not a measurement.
{"material": "amorphous SiO₂/largely crystalline HfO₂ with an oxide layer of 50% Al and 50% Bi", "family": "dipole layers between amorphous silica and largely crystalline hafnia", "design": {"dopant": "Bi", "codopant": "Al", "share": 50}, "added_cations_1e14_per_cm2": {"Al": 3.63, "Bi": 3.63}, "method": "Learned potentials made this structure. NEP89 quenched the two films, and PET-MAD relaxed them, and then, with every mass set to 25 u, melted the middle of the stack at 5000 K, held it at 3200 K for 4.5 ps, cooled it to 1400 K in 9 ps and then to 100 K, and relaxed it. r²SCAN at 500 eV (PAW, Γ point, dipole correction) then relaxed it for up to 12 steps, towards 0.12 eV/Å. Atoms tagged 0 stayed where the potentials put them, and those tagged 2 moved as one body. The undoped stacks' and crystalline oxides' values were calculated beforehand in the DFT code, with the same PAW files. A threshold shift is the vacuum step of a blank, which is the same stack with a layer of HfO₂, less this stack's.", "check_against_measurements": "This method missed its check: for six elements, differences between mean shifts were 0.32 V off, where 0.25 was allowed and predicting no change gives 0.44. That supports a large change's direction, and not its size. The other quantities are unchecked. Measured with Al alone, in other stacks: +40 mV for each 10¹⁴/cm² (Suarez-Segovia et al., IEEE Electron Device Letters), and +0.12 V for 0.56 nm of its oxide (Zheng et al., IEEE Transactions on Electron Devices, 2022). No measured shift was compared for Bi.", "limits": "There is no silicon channel, gate metal or fixed charge, and the layer was put at the interface by hand. The potentials have no explicit long-range electrostatics. PET-MAD's energies favour large dipoles more than r²SCAN's do, so it probably exaggerates differences between layers. The slab's free faces can set its gap. The melt's height is fixed by an assumed volume for each oxide, which the added thickness mostly repeats.", "note": "This is one small glass. Its step scatters from glass to glass by 0.6 to 1.2 V, depending on the layer, so only the mean of many is a prediction. A state's shares are as the DFT code divides it among the atoms, and another division would give other shares.", "zero_of_the_shifts": "The blank only adds HfO₂ to HfO₂, which should shift nothing, yet its vacuum step lies 0.26 ± 0.05 V from that of the stack with no layer, for an unknown cause. So the zero of these shifts is unsure by about that much, and those from the blank were mostly more negative than the measured ones.", "threshold_shift_of_all_cells_V": {"mean": -0.333, "standard_error": 0.073, "cells": 126, "mean_from_the_stack_with_no_layer": -0.07}, "r2SCAN": {"vacuum_step_hafnia_less_silica_eV": -0.11, "slab_gap_eV": 2.413, "highest_filled_state_shares": {"Si": 0.0, "O": 0.94, "Hf": 0.05, "Bi": 0.0, "Al": 0.01}, "lowest_empty_state_shares": {"Si": 0.01, "O": 0.39, "Hf": 0.02, "Bi": 0.56, "Al": 0.01}, "threshold_shift_V": -1.49, "largest_force_left_eV_per_angstrom": 0.172, "dopants": {"Al": {"effective_coordination_number": 4.18, "oxygen_bond_angstrom": 1.798, "share_of_its_oxygens_on_Si": 0.0, "share_of_its_oxygens_on_Hf": 0.86}, "Bi": {"effective_coordination_number": 3.12, "oxygen_bond_angstrom": 2.174, "share_of_its_oxygens_on_Si": 0.29, "share_of_its_oxygens_on_Hf": 0.57}}, "Si_O_Si_bridges": 46, "oxygens_on_one_Si": 4, "O_O_bonds": 0}, "structure_from_the_learned_potentials": {"cell_angstrom": [10.5, 10.5, 29.0], "elements": "Si Si Si Si O Si O O O O O O O O Si O Si O O O O Si Si O Si O Si Si O Si O Si O O Si O O Si Si O Si O O O Si O Si O O O O O O O O Si O O O Si O O O O O O Si O O O Si O O O O Hf Hf Hf O O Hf O Hf O Hf O O Hf O O Hf Hf O O Hf Hf O O Hf Hf O O O O Hf O O Hf O Hf O O Hf O O O O O O O Hf O O O O Hf Hf O O O O O Hf Hf O O O O O O O O Hf Hf O O O Bi Bi O Al O Al O Bi O Al O Bi O Al O O O", "tags": "10110101010010101001100110010000001010010001110011011111001011010101111012222222211112211112212111111122111221212121221211121121221112221212222211111111111111111111", "positions_angstrom": [[5.378, 0.212, 11.708], [0.029, 0.477, 6.242], [5.734, 3.058, 11.953], [1.489, 1.056, 9.983], [0.359, 4.674, 5.603], [8.666, 2.722, 11.404], [9.82, 3.483, 7.625], [9.132, 1.152, 11.617], [0.684, 6.24, 7.813], [6.92, 10.234, 11.885], [0.181, 1.954, 5.591], [3.672, 9.9, 7.895], [9.998, 7.326, 10.234], [10.15, 7.222, 5.614], [4.507, 3.908, 9.516], [7.643, 7.976, 5.692], [10.318, 6.112, 9.185], [6.54, 6.491, 7.49], [8.519, 3.264, 5.322], [5.031, 10.48, 10.116], [1.938, 9.041, 13.091], [5.299, 6.483, 8.502], [2.772, 0.63, 7.293], [6.757, 7.937, 15.41], [8.443, 10.196, 11.335], [7.267, 3.893, 7.545], [9.726, 9.904, 8.763], [10.49, 4.816, 13.018], [4.418, 3.445, 7.994], [9.18, 8.419, 6.119], [9.658, 9.838, 5.443], [4.358, 3.107, 6.424], [4.987, 6.878, 5.412], [2.139, 1.494, 8.521], [1.557, 3.974, 10.81], [1.559, 10.446, 6.451], [4.36, 9.725, 12.512], [0.732, 6.16, 6.183], [6.57, 6.749, 5.902], [5.178, 7.986, 9.139], [3.713, 6.039, 6.074], [9.44, 8.628, 7.738], [3.912, 6.239, 7.678], [7.298, 2.836, 12.232], [4.208, 9.285, 9.347], [1.48, 4.457, 12.371], [8.556, 4.02, 8.5], [9.779, 0.637, 7.687], [5.067, 1.643, 12.399], [10.1, 6.388, 12.705], [2.232, 6.563, 5.681], [0.938, 2.483, 10.532], [5.313, 5.351, 9.631], [9.189, 8.946, 12.096], [8.451, 3.118, 9.844], [9.196, 7.316, 11.691], [7.074, 5.351, 5.252], [8.817, 5.601, 8.823], [9.582, 3.797, 12.138], [9.993, 3.36, 6.014], [0.648, 5.003, 9.992], [2.393, 0.535, 11.236], [3.708, 4.437, 5.726], [0.519, 10.252, 9.697], [3.584, 1.677, 6.335], [7.799, 0.076, 16.551], [7.146, 3.866, 5.92], [3.08, 4.036, 10.254], [3.085, 8.747, 10.446], [8.442, 9.929, 9.743], [2.818, 9.577, 11.88], [5.812, 2.971, 5.69], [1.298, 2.979, 16.477], [0.784, 6.649, 23.696], [7.788, 6.649, 23.688], [4.287, 0.03, 22.218], [6.036, 2.695, 23.318], [7.787, 0.032, 22.22], [6.037, 4.165, 21.926], [9.539, 6.694, 21.733], [9.536, 2.694, 23.325], [5.538, 5.957, 17.843], [6.116, 1.436, 16.119], [4.294, 8.114, 19.718], [7.534, 4.315, 18.066], [6.038, 6.693, 21.733], [9.538, 4.166, 21.934], [6.033, 7.0, 19.692], [8.017, 6.208, 17.405], [5.795, 0.693, 17.99], [7.862, 9.741, 18.484], [7.787, 5.28, 22.215], [7.783, 3.842, 23.746], [9.446, 8.606, 17.957], [0.787, 5.282, 22.221], [9.591, 1.91, 19.677], [4.243, 0.257, 19.995], [2.642, 0.714, 17.909], [1.065, 4.488, 18.222], [2.625, 1.81, 19.724], [2.764, 5.723, 18.143], [4.251, 2.792, 20.321], [2.534, 1.446, 21.736], [2.536, 9.418, 21.934], [0.696, 9.684, 18.28], [0.912, 0.35, 20.056], [9.619, 0.625, 18.221], [0.785, 0.032, 22.221], [6.039, 1.442, 21.735], [4.218, 9.59, 18.272], [2.533, 6.696, 21.737], [7.78, 8.104, 19.79], [4.287, 5.281, 22.217], [9.532, 3.588, 17.74], [4.288, 6.647, 23.691], [7.668, 6.809, 11.761], [9.536, 9.417, 21.929], [4.288, 3.84, 23.744], [4.806, 7.398, 13.828], [6.038, 9.414, 21.929], [5.906, 1.923, 19.709], [5.682, 3.516, 18.373], [7.725, 5.513, 19.912], [0.786, 1.4, 23.696], [6.25, 10.36, 14.576], [9.527, 6.911, 19.283], [2.537, 2.694, 23.321], [7.711, 0.382, 20.096], [7.785, 9.091, 23.746], [0.784, 9.092, 23.746], [2.473, 8.578, 18.078], [5.24, 4.429, 12.614], [2.435, 7.065, 19.61], [2.536, 7.945, 23.322], [4.287, 9.089, 23.745], [0.787, 3.842, 23.748], [7.301, 3.014, 16.301], [7.787, 1.4, 23.695], [4.394, 5.564, 20.125], [4.286, 1.398, 23.69], [2.537, 4.167, 21.932], [9.536, 1.445, 21.739], [6.037, 7.943, 23.318], [9.536, 7.944, 23.319], [7.804, 2.854, 19.573], [0.842, 2.914, 19.609], [6.124, 8.519, 17.944], [2.09, 8.396, 15.264], [8.21, 9.432, 14.935], [5.497, 2.967, 10.337], [2.828, 2.162, 16.82], [4.257, 1.964, 15.871], [4.269, 4.664, 18.569], [3.047, 3.309, 18.184], [9.814, 2.781, 15.764], [0.844, 5.536, 20.08], [5.261, 8.83, 14.711], [0.658, 8.128, 19.732], [5.497, 6.509, 12.09], [4.041, 9.209, 15.94], [6.594, 7.067, 16.925], [0.072, 6.098, 17.773], [10.309, 4.509, 14.58], [0.833, 9.744, 16.145]]}, "structure_after_r2SCAN": {"cell_angstrom": [10.5, 10.5, 29.0], "elements": "Si Si Si Si O Si O O O O O O O O Si O Si O O O O Si Si O Si O Si Si O Si O Si O O Si O O Si Si O Si O O O Si O Si O O O O O O O O Si O O O Si O O O O O O Si O O O Si O O O O Hf Hf Hf O O Hf O Hf O Hf O O Hf O O Hf Hf O O Hf Hf O O Hf Hf O O O O Hf O O Hf O Hf O O Hf O O O O O O O Hf O O O O Hf Hf O O O O O Hf Hf O O O O O O O O Hf Hf O O O Bi Bi O Al O Al O Bi O Al O Bi O Al O O O", "tags": "10110101010010101001100110010000001010010001110011011111001011010101111012222222211112211112212111111122111221212121221211121121221112221212222211111111111111111111", "positions_angstrom": [[5.327, 0.232, 11.625], [0.029, 0.477, 6.242], [5.8, 3.07, 11.963], [1.503, 1.018, 9.982], [0.359, 4.674, 5.603], [8.736, 2.711, 11.445], [9.82, 3.483, 7.625], [9.154, 1.112, 11.61], [0.684, 6.24, 7.813], [6.848, 10.201, 11.746], [0.181, 1.954, 5.591], [3.672, 9.9, 7.895], [10.111, 7.315, 10.208], [10.15, 7.222, 5.614], [4.564, 3.894, 9.513], [7.643, 7.976, 5.692], [10.331, 6.08, 9.169], [6.54, 6.491, 7.49], [8.519, 3.264, 5.322], [4.971, 10.53, 10.038], [2.064, 8.779, 13.01], [5.299, 6.483, 8.502], [2.772, 0.63, 7.293], [8.329, 7.936, 14.976], [8.402, 10.184, 11.347], [7.267, 3.893, 7.545], [9.726, 9.904, 8.763], [10.664, 4.812, 12.991], [4.418, 3.445, 7.994], [9.18, 8.419, 6.119], [9.658, 9.838, 5.443], [4.358, 3.107, 6.424], [4.987, 6.878, 5.412], [2.139, 1.494, 8.521], [1.597, 3.936, 10.722], [1.559, 10.446, 6.451], [4.361, 9.7, 12.417], [0.732, 6.16, 6.183], [6.57, 6.749, 5.902], [5.221, 7.999, 9.112], [3.713, 6.039, 6.074], [9.44, 8.628, 7.738], [3.912, 6.239, 7.678], [7.355, 2.795, 12.257], [4.218, 9.275, 9.312], [1.595, 4.499, 12.238], [8.556, 4.02, 8.5], [9.779, 0.637, 7.687], [5.064, 1.658, 12.345], [10.114, 6.341, 12.673], [2.232, 6.563, 5.681], [0.96, 2.441, 10.54], [5.325, 5.358, 9.629], [9.139, 8.875, 12.074], [8.513, 3.157, 9.886], [9.254, 7.25, 11.619], [7.074, 5.351, 5.252], [8.817, 5.601, 8.823], [9.686, 3.713, 12.26], [9.993, 3.36, 6.014], [0.622, 4.909, 9.915], [2.363, 0.457, 11.241], [3.708, 4.437, 5.726], [0.536, 10.223, 9.668], [3.584, 1.677, 6.335], [9.379, 0.12, 16.109], [7.146, 3.866, 5.92], [3.113, 3.979, 10.184], [3.09, 8.7, 10.355], [8.458, 9.911, 9.75], [2.821, 9.467, 11.813], [5.812, 2.971, 5.69], [2.784, 3.149, 16.027], [2.317, 6.786, 23.246], [9.32, 6.786, 23.239], [5.82, 0.167, 21.768], [7.569, 2.832, 22.869], [9.32, 0.169, 21.77], [7.569, 4.302, 21.476], [11.072, 6.831, 21.283], [11.069, 2.831, 22.875], [7.123, 6.018, 17.395], [7.639, 1.442, 15.671], [5.782, 8.232, 19.236], [9.046, 4.43, 17.721], [7.571, 6.83, 21.283], [11.07, 4.303, 21.485], [7.544, 7.127, 19.257], [9.612, 6.341, 17.08], [7.362, 0.744, 17.564], [9.358, 9.865, 18.062], [9.32, 5.417, 21.766], [9.316, 3.979, 23.296], [10.962, 8.751, 17.497], [2.32, 5.419, 21.771], [11.127, 2.1, 19.252], [5.772, 0.408, 19.55], [4.149, 0.854, 17.47], [2.617, 4.598, 17.727], [4.161, 1.964, 19.287], [4.327, 5.835, 17.693], [5.786, 2.941, 19.867], [4.066, 1.583, 21.286], [4.068, 9.555, 21.485], [2.188, 9.856, 17.909], [2.434, 0.514, 19.62], [11.133, 0.803, 17.795], [2.318, 0.169, 21.772], [7.571, 1.58, 21.286], [5.74, 9.726, 17.833], [4.066, 6.834, 21.288], [9.308, 8.23, 19.352], [5.82, 5.418, 21.767], [11.042, 3.666, 17.451], [5.821, 6.784, 23.242], [7.774, 6.652, 11.47], [11.068, 9.554, 21.48], [5.82, 3.977, 23.294], [5.936, 7.658, 13.782], [7.57, 9.552, 21.479], [7.432, 2.031, 19.274], [7.213, 3.605, 17.92], [9.248, 5.634, 19.497], [2.319, 1.537, 23.246], [7.856, 10.404, 14.186], [11.048, 7.027, 18.801], [4.069, 2.831, 22.872], [9.225, 0.522, 19.653], [9.318, 9.228, 23.296], [2.316, 9.229, 23.297], [3.949, 8.677, 17.542], [5.369, 4.477, 12.589], [3.924, 7.166, 19.15], [4.068, 8.082, 22.873], [5.82, 9.226, 23.296], [2.32, 3.98, 23.299], [8.888, 2.96, 15.965], [9.32, 1.537, 23.245], [5.946, 5.687, 19.667], [5.819, 1.535, 23.241], [4.069, 4.304, 21.483], [11.069, 1.582, 21.289], [7.57, 8.08, 22.869], [11.068, 8.081, 22.869], [9.303, 3.001, 19.216], [2.402, 3.074, 19.178], [7.659, 8.596, 17.503], [3.6, 8.562, 15.15], [9.958, 9.358, 14.61], [5.584, 2.988, 10.332], [4.334, 2.304, 16.353], [5.804, 2.085, 15.454], [5.816, 4.762, 18.125], [4.586, 3.434, 17.72], [11.164, 2.671, 15.546], [2.364, 5.688, 19.611], [6.87, 8.94, 14.525], [2.179, 8.277, 19.281], [5.726, 6.57, 12.049], [5.662, 9.51, 15.691], [8.186, 7.141, 16.526], [1.677, 6.253, 17.29], [10.836, 4.539, 14.548], [2.281, 9.971, 15.786]]}, "run_times": ["melt and quench of 2 cells with the learned potential PET-MAD, 64 runs (164 atoms): 3,528 to 5,524 s each on 4 vCPUs (AMD EPYC).", "r²SCAN relaxation, 128 runs (164 atoms): 132 to 892 s each on 16 vCPUs (AMD EPYC, Intel Xeon).", "HSE06 single point, 4 runs (164 atoms): 434 to 742 s each on 16 vCPUs (AMD EPYC, Intel Xeon)."]}